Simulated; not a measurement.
{"formula": "La3CI5", "space_group": "P-1", "property": "band gap under pressure", "method": {"name": "r²SCAN+rVV10, from cells of slightly less and more volume with the shape and atoms relaxed, at 0 K", "program": "dft", "known_error": "In our tests of r²SCAN on nine mostly stiff crystals without moments, the gap's dE/d ln V was on average 1.0 eV from the measured one and its dE/dP 7 meV per GPa, though a soft crystal's error per GPa can be many times that."}, "notes": ["The slopes leave out spin–orbit coupling, which can change them."], "caution": "The crystal's structure or ground state is in some doubt; see the notes after the results.", "values": {"gap_slope_with_pressure_meV_per_GPa": -86.3, "gap_slope_with_log_volume_eV": 1.72, "least_direct_gap_slope_with_log_volume_eV": 1.3, "hydrostatic_bulk_modulus_GPa": 19.9}, "structure": {"cell": {"a": 7.971, "b": 9.7, "c": 9.773, "alpha": 107.71, "beta": 97.35, "gamma": 105.31}, "sites": [["La", "2i", 0.0271, 0.2252, 0.4204], ["La", "2i", 0.1072, 0.5389, 0.2705], ["La", "2i", 0.3842, 0.641, 0.6865], ["C", "2i", 0.0882, 0.5312, 0.5419], ["I", "2i", 0.0921, 0.8743, 0.3134], ["I", "2i", 0.1783, 0.2213, 0.1307], ["I", "2i", 0.2665, 0.5874, 0.9712], ["I", "2i", 0.3604, 0.9731, 0.782], ["I", "2i", 0.4531, 0.3042, 0.5943]], "relaxed_in": "r²SCAN+rVV10", "starting_structure": "a calculated one from the Materials Project"}, "ground_state": {"method": "r²SCAN+rVV10", "program": "dft", "energy_above_hull_meV_per_atom": 2, "band_gap_eV": 0.23, "band_gap_with_spin_orbit_eV": 0.23, "magnetic_order": "none"}, "notes_on_the_results": {"notes": ["With 1% less and more volume (steps of 0.01 in ln V), and the shape and atoms relaxed, the pressure changes by +0.21 and −0.19 GPa, which is a bulk modulus of 19.9 GPa. Each 1% of volume changes a by 0.36%, b by 0.26% and c by 0.30%, and the angles too.", "The r²SCAN+rVV10 gap changes by −17 meV when squeezed and by +17 meV when stretched, so dE/d ln V is 1.72 eV and dE/dP is −86.3 meV per GPa.", "The least direct gap changes by −13 meV when squeezed and by +13 meV when stretched, so its dE/d ln V is 1.30 eV and its dE/dP is −65.6 meV per GPa.", "The remaining notes are on the crystal's structure and ground state.", "In r²SCAN+rVV10, a gap as narrow as this crystal's is often half the real one, or less."]}, "run_times": {"this_property": ["r²SCAN+rVV10 relaxation in a fixed cell, 9 runs (18 atoms, 80 k-points): from 43 s (1 step) to 5.5 min (5 steps) on 16 vCPUs (Intel Xeon), summing to 21 min.", "r²SCAN+rVV10 single point with band energies, 3 runs (18 atoms, 36 k-points, bands at 141 k-points): 63 s to 1.7 min each on 16 vCPUs (Intel Xeon), summing to 3.8 min.", "Together these used 6.6 vCPU-hours."]}}